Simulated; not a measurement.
{"step": "HCOOH* → CHOH* + O*", "covered_by": "acac*, 4 in the cell, or 2.3 a nm²", "abbreviations": {"acac": "acetylacetonate, C5H7O2"}, "face": "Mo(110)", "about": "Part of a network of reactions for the thermal atomic layer deposition of Mo on itself. The slab was cut from the crystal at rev-vdW-DF2's lattice (a = 3.149 Å), and is 6.7 Å thick, with its lowest 50% of atoms held. In rev-vdW-DF2's tests of this slab with Cl, CO and an adatom, a finer k-mesh than the energies' moved an energy of adsorption by up to 0.03 eV (1.5%), a wider cell (where the site was the same) by 0.02 eV (0.8%), and more held layers by 0.02 eV (0.9%), where the percentages are of those energies' mean size. ", "method": "Plane-wave PAW DFT in our DFT code. rev-vdW-DF2 made the structures and vibrations, from starts that learned potentials proposed, and r²SCAN+rVV10, optB88-vdW and RPBE are single points on those structures. optB88-vdW is close kin to rev-vdW-DF2, so their agreement shows little. RPBE has no dispersion, so it binds large fragments too weakly, to the slab and to each other. A star marks what is adsorbed. Energies are electronic, with no zero-point energy unless they say so. PET-MAD ran with D3 dispersion. The slab is Mo100, with its lowest 50 atoms held, in a cell of 1.75 nm² by 25 Å, with a dipole correction. Its k-mesh is 2×2 shifted for structures and 3×3 for energies, which are extrapolated from a Gaussian smearing of 0.2 eV. Each energy had a search for lower electronic states. rev-vdW-DF2's also tested for a magnet, and the other methods have spin only where it found one. In a bond or a structure the slab's atoms are marked (s) and the layer's (l), and z is from the slab's highest atom under the layer alone. Atoms count as bonded within 1.22 times the sum of their covalent radii plus 0.1 Å, and hollows of different stacking aren't told apart. Wavenumbers are with the slab held still, so by the reduced mass the stretch of a bond to one of its atoms is too low, by up to about half where that atom is much the lighter. The layer is held still too, so the stretch of a heavy atom's bond to one of its light atoms can be several times too low. The layer's copies are spectators, and whatever the equation names is added to them. Every structure has that same count, which stay whole on the slab but are arranged anew, and its energy is taken against the layer alone, as its own search arranged it, which needn't be the lowest way. What is added can squeeze the spectators into the rest of a small cell, which can cost more than on a wide face at this coverage. Only a metal atom that is added, bare or in a complex, may bond to spectators, and not if one of its ligands is their like. Any other bond to one counts as another species, and so as another step. Whether such a layer would form, or last at a process's temperature, isn't tested here. Each reactant and product is at its lowest found, in a cell of its own with the whole layer.", "the_layer_alone_in_rev-vdW-DF2": {"copies_by_their_bonds": {"C to 1 Mo (×2); C to 2 Mo; O to 2 Mo (×2)": 3, "C to 2 Mo (×3); O to 2 Mo; O to 3 Mo": 1}}, "search": "The learned potential PET-MAD began 18 scans and 40 guesses with the bonds half made, tried tops in 96 further arrangements of the spectators, and refined the lowest. DFT tried 3 of its lowest paths, and a lower one may exist. Moves between sites, of the spectators too, are taken to be faster than the step.", "known_errors": ["Against 15 barriers of small molecules on Ru, Rh, Ir and NiAl, derived from measurements (three are those of functionals that match molecular beams, one of them RPBE), the mean absolute error was 0.41 eV (46% of the mean size) in rev-vdW-DF2, 0.50 (55%) in r²SCAN+rVV10, 0.35 (39%) in optB88-vdW and 0.16 (18%) in RPBE. On average rev-vdW-DF2 put the 7 from the gas 0.56 eV (77%) too low, the 5 splittings on the surface 0.29 eV (31%) too low and the 3 recombinations 0.28 eV (22%) too high. In rev-vdW-DF2, 29 differences between them of over 0.2 eV (0.87 on average) were 58% off, and 86% had the right sign. So rev-vdW-DF2 missed our pass mark (0.2 eV and 25%, with differences under 50% off and 85% right in sign). RPBE met it. Trends between faces are barely tested. No measured case had a halogen, a precursor or a large ligand, or was on Mo or a silicide.", "That check is of clean faces. Among spectators only two values were checked, water's binding among O on Ru and CO's barrier to burning among O on Rh (with 0.44 of a layer, against the measured 0.5), and the mean absolute error was 0.18 eV (20% of the mean size) in rev-vdW-DF2, 0.33 (37%) in r²SCAN+rVV10, 0.18 (21%) in optB88-vdW and 0.27 (30%) in RPBE. These are too few for a pass.", "A lower arrangement may exist. A fragment that is no step's reactant has seldom had such a start.", "Of 161 random states and tops on covered faces, a search twice as long from another seed found one lower by over 0.1 eV for 29 (18%), by 1.12 eV at most, and only a higher one for 25. It found one for 1 of the 2 that had none.", "In 14 random cases with no spin in the narrower cells, VASP's r²SCAN+rVV10 gave the saddles' heights over their two ends within 0.008 eV of this program's on average (1.0% of their mean size), and 0.04 eV at worst."], "outcome": "The top is a saddle that was converged on DFT's forces, with a negative curvature along its mode. DFT relaxations from its two sides gave the structures before and after it. Those could stop at 0.05 eV/Å, so either may be a shelf and no true minimum.", "top_above_the_reactants_eV": {"covered": {"rev-vdW-DF2": 0.12, "r²SCAN+rVV10": 0.25, "optB88-vdW": 0.06, "RPBE": -0.03, "range": "0.28 eV, 243% of their mean size (0.19 eV without RPBE)"}, "clean": {"rev-vdW-DF2": 0.38, "r²SCAN+rVV10": 0.4, "optB88-vdW": 0.36, "RPBE": 0.39}}, "top_above_the_free_molecule_eV": {"covered": {"rev-vdW-DF2": -1.07, "r²SCAN+rVV10": -1.2, "optB88-vdW": -1.17, "RPBE": 0.11, "range": "1.31 eV, 148% of their mean size (0.13 eV without RPBE)", "signs": "differ, but only by RPBE's"}, "clean": {"rev-vdW-DF2": -1.31, "r²SCAN+rVV10": -1.54, "optB88-vdW": -1.36, "RPBE": -0.28}}, "top_above_the_products_eV": {"covered": {"rev-vdW-DF2": 1.63, "r²SCAN+rVV10": 1.93, "optB88-vdW": 1.44, "RPBE": 1.45, "range": "0.49 eV, 30% of their mean size (0.49 eV without RPBE)"}, "clean": {"rev-vdW-DF2": 1.51, "r²SCAN+rVV10": 1.61, "optB88-vdW": 1.46, "RPBE": 1.51}}, "reaction_energy_eV": {"covered": {"rev-vdW-DF2": -1.51, "r²SCAN+rVV10": -1.68, "optB88-vdW": -1.38, "RPBE": -1.49, "range": "0.30 eV, 20% of their mean size (0.30 eV without RPBE)", "signs": "agree"}, "clean": {"rev-vdW-DF2": -1.13, "r²SCAN+rVV10": -1.21, "optB88-vdW": -1.1, "RPBE": -1.12}}, "rise_of_the_top_from_the_clean_face_eV": {"rev-vdW-DF2": 0.24, "r²SCAN+rVV10": 0.34, "optB88-vdW": 0.19, "RPBE": 0.39, "range": "0.20 eV, 69% of their mean size (0.15 eV without RPBE)", "signs": "agree"}, "rates": {"about": "By transition-state theory, at kT/h over the highest in free energy of the top and the two sides, with no tunnelling, diffusion or count of equivalent paths. Where two fragments meet, a constant is per site, and is to be multiplied by both coverages. The adsorbate's atoms vibrate harmonically on a rigid slab, with imaginary modes and those under 50 cm⁻¹ raised to that, which understates the entropy of what is loosely bound. They leave out the layer's own vibrations and the entropy of its arrangements.", "°C": [200, 300, 400], "forward": {"rev-vdW-DF2_zero_point_change_to_the_top_eV": -0.02, "rev-vdW-DF2_prefactor_over_the_top_at_300_°C_per_s": "7.8e+12", "log10_rate_constant_per_s": {"rev-vdW-DF2": [11.8, 12.0, 12.2], "r²SCAN+rVV10": [10.4, 10.9, 11.2], "optB88-vdW": [12.4, 12.5, 12.6], "RPBE": [13.0, 13.1, 13.1], "range": [2.6, 2.2, 1.9], "range_without_RPBE": [2.0, 1.6, 1.4]}}, "backward": {"rev-vdW-DF2_zero_point_change_to_the_top_eV": 0.05, "rev-vdW-DF2_prefactor_over_the_top_at_300_°C_per_s": "8.6e+12", "log10_rate_constant_per_s": {"rev-vdW-DF2": [-5.0, -1.9, 0.3], "r²SCAN+rVV10": [-8.1, -4.4, -1.9], "optB88-vdW": [-2.9, -0.1, 1.8], "RPBE": [-3.5, -0.6, 1.5], "range": [5.2, 4.3, 3.7], "range_without_RPBE": [5.2, 4.3, 3.7]}}, "from_the_gas": {"about": "Of an ideal gas that is trapped at every collision, and then either leaves or takes this step, on 15 sites a nm². It assumes a free way to where the path begins, which may be a ready hole in the layer, so the real chance may be orders of magnitude lower.", "collisions_per_site_and_s_at_10_Pa": [12000.0, 11000.0, 10000.0], "log10_chance_per_collision_if_the_way_in_is_free": {"rev-vdW-DF2": [0.0, 0.0, 0.0], "r²SCAN+rVV10": [0.0, 0.0, 0.0], "optB88-vdW": [0.0, 0.0, 0.0], "RPBE": [-6.7, -6.3, -5.9], "range": [6.7, 6.3, 5.9], "range_without_RPBE": [0.0, 0.0, 0.0]}}}, "in_rev-vdW-DF2": {"apart": {"HCOOH*": "O to 2 Mo; C to 3 Mo; O to 1 Mo", "CHOH*": "C to 3 Mo; H to 1 Mo; O to 1 Mo", "O*": "O to 3 Mo"}, "along_the_path": {"before": {"eV_against_the_top_on_the_structures_mesh": -0.01, "parting_O1–C2_Å": 1.54, "bonded": "O to 3 Mo; C to 1 Mo"}, "top": {"eV_against_the_top_on_the_structures_mesh": 0.0, "parting_O1–C2_Å": 1.66, "bonded": "O to 3 Mo; C to 1 Mo"}, "after": {"eV_against_the_top_on_the_structures_mesh": -0.86, "parting_O1–C2_Å": 3.14, "bonded": "O to 3 Mo; C to 2 Mo; H to 1 Mo"}}, "at_the_top": {"bonds_to_the_slab_Å": {"O1–Mo(s)": [2.07, 2.16, 2.21], "C2–Mo(s)": [2.16]}, "own_bonds_Å": {"O1–C2": 1.66, "C2–H3": 1.1, "C2–O4": 1.34, "O4–H5": 0.99}, "bader_charge_e": -0.9, "bader_charges_e": {"O1": -1.0, "C2": 0.57, "H3": 0.05, "O4": -1.12, "H5": 0.6}, "work_function_eV": {"the_layer_alone": 3.74, "with_it": 3.85}, "wavenumbers_cm-1": "177i 116 207 261 281 390 461 522 710 1034 1167 1268 1418 3010 3222", "to_the_nearest_spectators_Å": ["H5–O(l) 1.77", "H3–H(l) 2.16", "O1–H(l) 2.76"], "structure_Å": "O1 0.00 0.00 1.29; C2 1.39 0.45 2.07; H3 1.62 -0.51 2.56; O4 1.20 1.40 3.00; H5 1.39 2.29 2.60; Mo(s) 1.55 0.85 -0.05; Mo(s) -0.24 -1.69 -0.04; Mo(s) -1.22 0.91 -0.11; O(l) 2.12 3.56 1.60; H(l) 1.76 -2.63 2.97; H(l) -1.67 1.64 2.75"}}, "notes": ["Some of the clean face's values are from a cell of another width.", "Where a top lies below the reactants or the products, the barrier is only the rise to the higher of those.", "In RPBE the reactant lies above the free molecule at this structure, so barriers and rates from that state mean little there."], "doubts": ["The barrier to getting through the layer from the gas has no estimate here, and may be what limits this step.", "Some of these results are doubtful; see the notes after them."], "notes_on_the_results": {"doubts": ["In rev-vdW-DF2 1 of 5 starts of CHOH* on the clean face didn't stay as they were. The lowest of those became COH* + H*, 0.67 eV below the given state, which may be short-lived."]}, "run_times": ["a search for a fragment's layers with the learned potential PET-MAD (212 atoms): 4,289 s on 16 vCPUs (AMD EPYC).", "anneals by molecular dynamics, and relaxations with a learned potential, and not DFT (156 atoms): 136 s on one shared H100.", "relaxations with a learned potential, and not DFT (156 atoms): 3 s on one shared H100.", "rev-vdW-DF2 relaxation of a slab in our DFT code, 4 runs (156 atoms): 498 to 811 s each on 16 vCPUs (AMD EPYC).", "a run of our DFT code that needed more memory, 3 runs (156 to 161 atoms): 304 to 473 s each on 16 vCPUs (AMD EPYC, Intel Xeon).", "rev-vdW-DF2 single point on a slab in our DFT code, with a search for lower electronic states, 3 runs (156 to 161 atoms): 426 to 537 s each on 32 vCPUs (AMD EPYC, Intel Xeon).", "a search for a fragment's poses with the learned potential PET-MAD (105 atoms): 440 s on 16 vCPUs (AMD EPYC).", "a search for a step's saddles with the learned potential PET-MAD, 2 runs (105 to 161 atoms): 1,589 to 1,910 s each on 16 vCPUs (AMD EPYC, Intel Xeon).", "a search for a fragment's poses among spectators with the learned potential PET-MAD (161 atoms): 1,330 s on 16 vCPUs (Intel Xeon).", "rev-vdW-DF2 search for a saddle and its ends in our DFT code, with the learned potential PET-MAD choosing the steps (161 atoms): 2,046 s on 16 vCPUs (AMD EPYC).", "r²SCAN+rVV10 single point on a slab in our DFT code, with a search for lower electronic states, 2 runs (156 to 161 atoms): 420 to 531 s each on 16 vCPUs (AMD EPYC, Intel Xeon).", "optB88-vdW single point on a slab in our DFT code, with a search for lower electronic states, 2 runs (156 to 161 atoms): 172 to 179 s each on 16 vCPUs (AMD EPYC).", "RPBE single point on a slab in our DFT code, with a search for lower electronic states, 2 runs (156 to 161 atoms): 149 to 198 s each on 16 vCPUs (AMD EPYC, Intel Xeon).", "rev-vdW-DF2 single point on a slab in our DFT code, with a search for lower electronic states (156 atoms): 78 s on 16 vCPUs (AMD EPYC).", "rev-vdW-DF2 force constants of an adsorbate by finite differences in our DFT code (161 atoms): 5,515 s on 16 vCPUs (Intel Xeon)."]}